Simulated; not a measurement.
{"step": "H2* → 2 H*", "covered_by": "O*, 12 in the cell, or 11.8 a nm²", "face": "Ru(0001)", "about": "Part of a network of reactions for the thermal atomic layer deposition of Ru on itself. The slab was cut from the crystal at rev-vdW-DF2's lattice (a = 2.711, c = 4.276 Å), and is 6.4 Å thick, with its lowest 50% of atoms held. In rev-vdW-DF2's tests of this slab with Cl, CO and an adatom, a finer k-mesh than the energies' moved an energy of adsorption by up to 0.01 eV (0.5%), a wider cell (where the site was the same) by 0.01 eV (0.6%), and more held layers by 0.07 eV (3.3%), where the percentages are of those energies' mean size.", "method": "Plane-wave PAW DFT in our DFT code. rev-vdW-DF2 made the structures and vibrations, from starts that learned potentials proposed, and r²SCAN+rVV10, optB88-vdW and RPBE are single points on those structures. optB88-vdW is close kin to rev-vdW-DF2, so their agreement shows little. RPBE has no dispersion, so it binds large fragments too weakly, to the slab and to each other. A star marks what is adsorbed. Energies are electronic, with no zero-point energy unless they say so. PET-MAD ran with D3 dispersion. The slab is Ru64, with its lowest 32 atoms held, in a cell of 1.02 nm² by 22.5 Å, with a dipole correction. Its k-mesh is 2×2 shifted for structures and 3×3 shifted for energies, which are extrapolated from a Gaussian smearing of 0.2 eV. Each energy had a search for lower electronic states. rev-vdW-DF2's also tested for a magnet, and the other methods have spin only where it found one. In a bond or a structure the slab's atoms are marked (s) and the layer's (l), and z is from the slab's highest atom under the layer alone. Atoms count as bonded within 1.22 times the sum of their covalent radii plus 0.1 Å, and hollows of different stacking aren't told apart. Wavenumbers are with the slab held still, so by the reduced mass the stretch of a bond to one of its atoms is too low, by up to about half where that atom is much the lighter. The layer is held still too, so the stretch of a heavy atom's bond to one of its light atoms can be several times too low. The layer's copies are spectators, and whatever the equation names is added to them. Every structure has that same count, which stay whole on the slab but are arranged anew, and its energy is taken against the layer alone, as its own search arranged it, which needn't be the lowest way. What is added can squeeze the spectators into the rest of a small cell, which can cost more than on a wide face at this coverage. Only a metal atom that is added, bare or in a complex, may bond to spectators, and not if one of its ligands is their like. Any other bond to one counts as another species, and so as another step. Whether such a layer would form, or last at a process's temperature, isn't tested here. Each reactant and product is at its lowest found, in a cell of its own with the whole layer. But H2* was sought by landing the free molecule, so a lower form may lie behind a barrier. A path may pass through such a form, and the values still count from the given one.", "the_layer_alone_in_rev-vdW-DF2": {"copies_by_their_bonds": {"O to 3 Ru": 12}}, "search": "The learned potential PET-MAD began 18 scans and 40 guesses with the bonds half made, tried tops in 64 further arrangements of the spectators, and refined the lowest. DFT tried 3 of its lowest paths, and a lower one may exist. Moves between sites, of the spectators too, are taken to be faster than the step.", "known_errors": ["Against 15 barriers of small molecules on Ru, Rh, Ir and NiAl, derived from measurements (three are those of functionals that match molecular beams, one of them RPBE), the mean absolute error was 0.41 eV (46% of the mean size) in rev-vdW-DF2, 0.50 (55%) in r²SCAN+rVV10, 0.35 (39%) in optB88-vdW and 0.16 (18%) in RPBE. On average rev-vdW-DF2 put the 7 from the gas 0.56 eV (77%) too low, the 5 splittings on the surface 0.29 eV (31%) too low and the 3 recombinations 0.28 eV (22%) too high. In rev-vdW-DF2, 29 differences between them of over 0.2 eV (0.87 on average) were 58% off, and 86% had the right sign. So rev-vdW-DF2 missed our pass mark (0.2 eV and 25%, with differences under 50% off and 85% right in sign). RPBE met it. Trends between faces are barely tested. No measured case had a halogen, a precursor or a large ligand, or was on Mo or a silicide.", "That check is of clean faces. Among spectators only two values were checked, water's binding among O on Ru and CO's barrier to burning among O on Rh (with 0.44 of a layer, against the measured 0.5), and the mean absolute error was 0.18 eV (20% of the mean size) in rev-vdW-DF2, 0.33 (37%) in r²SCAN+rVV10, 0.18 (21%) in optB88-vdW and 0.27 (30%) in RPBE. These are too few for a pass.", "A lower arrangement may exist. A fragment that is no step's reactant has seldom had such a start.", "Of 161 random states and tops on covered faces, a search twice as long from another seed found one lower by over 0.1 eV for 29 (18%), by 1.12 eV at most, and only a higher one for 25. It found one for 1 of the 2 that had none.", "In 14 random cases with no spin in the narrower cells, VASP's r²SCAN+rVV10 gave the saddles' heights over their two ends within 0.008 eV of this program's on average (1.0% of their mean size), and 0.04 eV at worst."], "outcome": "The top is a saddle that was converged on DFT's forces, with a negative curvature along its mode. DFT relaxations from its two sides gave the structures before and after it. Those could stop at 0.05 eV/Å, so either may be a shelf and no true minimum.", "top_above_the_reactants_eV": {"covered": {"rev-vdW-DF2": 0.26, "r²SCAN+rVV10": 0.09, "optB88-vdW": 0.4, "RPBE": 0.47, "range": "0.38 eV, 125% of their mean size (0.31 eV without RPBE)"}, "clean": {"rev-vdW-DF2": 0.04, "r²SCAN+rVV10": 0.02, "optB88-vdW": 0.05, "RPBE": 0.04}}, "top_above_the_free_molecule_eV": {"covered": {"rev-vdW-DF2": 0.19, "r²SCAN+rVV10": 0.01, "optB88-vdW": 0.3, "RPBE": 0.5, "range": "0.49 eV, 196% of their mean size (0.29 eV without RPBE)", "signs": "too near zero to tell"}, "clean": {"rev-vdW-DF2": -0.49, "r²SCAN+rVV10": -0.67, "optB88-vdW": -0.39, "RPBE": -0.25}}, "top_above_the_products_eV": {"covered": {"rev-vdW-DF2": 0.47, "r²SCAN+rVV10": 0.51, "optB88-vdW": 0.44, "RPBE": 0.45, "range": "0.07 eV, 15% of their mean size (0.07 eV without RPBE)"}, "clean": {"rev-vdW-DF2": 0.75, "r²SCAN+rVV10": 0.79, "optB88-vdW": 0.72, "RPBE": 0.7}}, "reaction_energy_eV": {"covered": {"rev-vdW-DF2": -0.21, "r²SCAN+rVV10": -0.42, "optB88-vdW": -0.04, "RPBE": 0.02, "range": "0.44 eV, 255% of their mean size (0.38 eV without RPBE)", "signs": "too near zero to tell"}, "clean": {"rev-vdW-DF2": -0.71, "r²SCAN+rVV10": -0.77, "optB88-vdW": -0.67, "RPBE": -0.66}}, "rise_of_the_top_from_the_clean_face_eV": {"rev-vdW-DF2": 0.68, "r²SCAN+rVV10": 0.68, "optB88-vdW": 0.69, "RPBE": 0.74, "range": "0.06 eV, 9% of their mean size (0.01 eV without RPBE)", "signs": "agree"}, "entrance": {"about": "A rough estimate of what it costs to get through the layer. PET-MAD pressed the molecule through the layer onto the slab and lifted it off in several ways, and DFT relaxed only the highest point of the lowest one or two, with the height of its centre held and springs that keep its bonds from stretching far, which can raise it. A point whose layer then moved by over 0.8 Å is passed over, so the easiest way in may be lower. It lay 1.9 Å from the slab. That is no saddle, it includes any rearranging of the layer, and the factor has no entropy.", "above_the_free_molecule_eV": {"rev-vdW-DF2": 0.26, "r²SCAN+rVV10": 0.14, "optB88-vdW": 0.29, "RPBE": 0.54, "range": "0.40 eV, 130% of their mean size (0.15 eV without RPBE)", "signs": "agree"}, "°C": [200, 300, 400], "log10_Boltzmann_factor": {"rev-vdW-DF2": [-2.8, -2.3, -2.0], "r²SCAN+rVV10": [-1.4, -1.2, -1.0], "optB88-vdW": [-3.1, -2.6, -2.2], "RPBE": [-5.7, -4.7, -4.0], "range": [4.3, 3.5, 3.0], "range_without_RPBE": [1.7, 1.4, 1.2]}}, "rates": {"about": "By transition-state theory, at kT/h over the highest in free energy of the top and the two sides, with no tunnelling, diffusion or count of equivalent paths. Where two fragments meet, a constant is per site, and is to be multiplied by both coverages. The adsorbate's atoms vibrate harmonically on a rigid slab, with imaginary modes and those under 50 cm⁻¹ raised to that, which understates the entropy of what is loosely bound. They leave out the layer's own vibrations and the entropy of its arrangements.", "°C": [200, 300, 400], "forward": {"rev-vdW-DF2_zero_point_change_to_the_top_eV": 0.0, "rev-vdW-DF2_prefactor_over_the_top_at_300_°C_per_s": "1.5e+10", "log10_rate_constant_per_s": {"rev-vdW-DF2": [7.5, 7.8, 8.1], "r²SCAN+rVV10": [9.3, 9.4, 9.4], "optB88-vdW": [6.0, 6.6, 7.1], "RPBE": [5.2, 6.0, 6.5], "range": [4.1, 3.4, 2.9], "range_without_RPBE": [3.3, 2.8, 2.3]}}, "backward": {"rev-vdW-DF2_zero_point_change_to_the_top_eV": -0.04, "rev-vdW-DF2_prefactor_over_the_top_at_300_°C_per_s": "2.0e+13", "log10_rate_constant_per_s": {"rev-vdW-DF2": [8.6, 9.5, 10.1], "r²SCAN+rVV10": [8.2, 9.2, 9.9], "optB88-vdW": [8.9, 9.7, 10.4], "RPBE": [8.8, 9.7, 10.3], "range": [0.7, 0.5, 0.5], "range_without_RPBE": [0.7, 0.5, 0.5]}}, "from_the_gas": {"about": "Of an ideal gas that is trapped at every collision, and then either leaves or takes this step, on 15 sites a nm². It assumes a free way to where the path begins, which may be a ready hole in the layer, so the real chance may be orders of magnitude lower, as by the entrance's factor.", "collisions_per_site_and_s_at_10_Pa": [57000.0, 52000.0, 48000.0], "log10_chance_per_collision_if_the_way_in_is_free": {"rev-vdW-DF2": [-3.8, -3.4, -3.1], "r²SCAN+rVV10": [-1.9, -1.8, -1.8], "optB88-vdW": [-5.0, -4.4, -3.9], "RPBE": [-7.0, -6.1, -5.4], "range": [5.1, 4.3, 3.6], "range_without_RPBE": [3.1, 2.6, 2.1]}}}, "in_rev-vdW-DF2": {"apart": {"H2*": "it lies clear of the slab", "H*": "H to 3 Ru"}, "along_the_path": {"before": {"eV_against_the_top_on_the_structures_mesh": -0.18, "parting_H1–H2_Å": 0.85, "bonded": "H to 1 Ru (×2)"}, "top": {"eV_against_the_top_on_the_structures_mesh": 0.0, "parting_H1–H2_Å": 1.26, "bonded": "H to 1 Ru (×2)"}, "after": {"eV_against_the_top_on_the_structures_mesh": -0.08, "parting_H1–H2_Å": 1.88, "bonded": "H to 1 Ru; H to 3 Ru"}}, "at_the_top": {"bonds_to_the_slab_Å": {"H1–Ru(s)": [1.65], "H2–Ru(s)": [1.7]}, "bader_charge_e": -0.1, "bader_charges_e": {"H1": -0.06, "H2": -0.04}, "work_function_eV": {"the_layer_alone": 6.48, "with_it": 6.4}, "wavenumbers_cm-1": "773i 415 451 455 1662 1883", "to_the_nearest_spectators_Å": ["H2–O(l) 2.73", "H2–O(l) 2.74", "H1–O(l) 2.94"], "structure_Å": "H1 0.00 0.00 1.54; H2 0.00 -1.20 1.18; Ru(s) 0.00 -0.09 -0.11; O(l) 2.69 -1.64 1.19; O(l) -2.70 -1.64 1.19; O(l) -0.01 2.92 1.20"}}, "notes": ["H2* is bound differently on the clean face (H to 1 Ru (×2)), so the two faces' values are of unlike states."], "doubts": ["Some of these results are doubtful; see the notes after them."], "notes_on_the_results": {"doubts": ["H2* has an imaginary mode, of 99i cm⁻¹, so a lower structure may lie near.", "On PET-MAD 9 of 40 starts of H2* on the clean face broke up, so it may split as it lands. Its state is only the lowest that stayed whole."]}, "run_times": ["a search for a fragment's layers with the learned potential PET-MAD (82 atoms): 707 s on 16 vCPUs (AMD EPYC).", "anneals by molecular dynamics, and relaxations with a learned potential, and not DFT (76 atoms): 113 s on one shared H100.", "relaxations with a learned potential, and not DFT (76 atoms): 1 s on one shared H100.", "rev-vdW-DF2 relaxation of a slab in our DFT code, 4 runs (76 atoms): 34 to 38 s each on 16 vCPUs (AMD EPYC).", "rev-vdW-DF2 single point on a slab in our DFT code, with a search for lower electronic states, 3 runs (76 to 78 atoms): 17 to 255 s each on 16 vCPUs (AMD EPYC).", "a search for a fragment's poses with the learned potential PET-MAD (66 atoms): 158 s on 16 vCPUs (AMD EPYC).", "a search for a step's saddles with the learned potential PET-MAD, 2 runs (66 to 78 atoms): 365 to 677 s each on 16 vCPUs (AMD EPYC).", "a search for a fragment's poses among spectators with the learned potential PET-MAD (78 atoms): 148 s on 16 vCPUs (AMD EPYC).", "rev-vdW-DF2 search for a saddle and its ends in our DFT code, with the learned potential PET-MAD choosing the steps (78 atoms): 362 s on 16 vCPUs (AMD EPYC).", "r²SCAN+rVV10 single point on a slab in our DFT code, with a search for lower electronic states, 2 runs (76 to 78 atoms): 131 to 132 s each on 16 vCPUs (AMD EPYC).", "optB88-vdW single point on a slab in our DFT code, with a search for lower electronic states, 2 runs (76 to 78 atoms): 44 s each on 16 vCPUs (AMD EPYC).", "RPBE single point on a slab in our DFT code, with a search for lower electronic states, 2 runs (76 to 78 atoms): 31 to 33 s each on 16 vCPUs (AMD EPYC).", "rev-vdW-DF2 force constants of an adsorbate by finite differences in our DFT code (78 atoms): 134 s on 16 vCPUs (AMD EPYC)."]}